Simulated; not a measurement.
{"formula": "P4N4Cl8", "space_group": "P4_2/n", "property": "effective masses", "method": {"name": "r²SCAN+rVV10 without spin–orbit coupling or phonons, as the bare bands' conductivity masses, averaged over each edge's carriers at 300 K", "program": "The DFT code and BoltzTraP2 26.3.1"}, "notes": ["A carrier's mass is the harmonic mean over directions.", "The distance to the next band is the least at one k-point, among the states within 0.1 eV of the edge.", "A density-of-states mass gives the effective density of states at 300 K, and can lie under the conductivity mass where a band isn't parabolic.", "Coordinates of k are in the reciprocal axes of the conventional cell.", "The remaining notes are on the crystal's structure and ground state.", "A real form can lie above another if it is made at high pressure or temperature. DFT can also misrank two forms, as r²SCAN puts rutile above anatase, and hcp Co above bcc.", "In a crystal of molecules, the gap in r²SCAN+rVV10 was typically 35 to 45% narrower than by G₀W₀ in our tests."], "caution": "Some of these results are doubtful; see the notes after them.", "values": {"electron_mass_mₑ": 1.6, "electron_masses_by_direction_mₑ": {"in the ab plane": 1.5, "along c": 1.9}, "electron_density_of_states_mass_mₑ": 2.3, "effective_density_of_conduction_states_at_300_K_per_cm3": 8.7e+19, "conduction_bottom_at": "near k = (0, 0, 0.37)", "distance_to_the_next_conduction_band_eV": 0.0, "hole_mass_mₑ": 24, "hole_masses_by_direction_mₑ": {"in the ab plane": 20, "along c": 35}, "hole_density_of_states_mass_mₑ": 15, "effective_density_of_valence_states_at_300_K_per_cm3": 1.4e+21, "valence_top_at": "Γ", "distance_to_the_next_valence_band_eV": 0.0}, "structure": {"origin_choice": 2, "cell": {"a": 10.693, "c": 5.844}, "sites": [["P", "8g", 0.0729, 0.2038, 0.1877], ["N", "8g", 0.1111, 0.3455, 0.1658], ["Cl", "8g", 0.05, 0.1428, 0.8658], ["Cl", "8g", 0.0997, 0.8079, 0.6792]], "relaxed_in": "r²SCAN+rVV10", "starting_structure": "a measured one from the Crystallography Open Database"}, "ground_state": {"method": "r²SCAN+rVV10", "program": "dft", "energy_above_hull_meV_per_atom": 6, "magnetic_order": "none"}, "notes_on_the_results": {"notes": ["The remaining notes are on the crystal's structure and ground state.", "The crystal lies 6 meV per atom above another structure of this formula, one from our own calculations in space group P4_1, whose strongest bonds, judged by their lengths, form chains."], "on_the_method": {"known_error": "We have no test on crystals of molecules or on bands as narrow as its holes', whose masses depend strongly on the functional, and whose real carriers often hop as small polarons."}}, "run_times": {"this_property": ["r²SCAN+rVV10 single point with band energies, 6 runs (32 atoms, 16 k-points): from 10 s (bands at 18 k-points) to 47 s (bands at 320 k-points) on 16 vCPUs (AMD EPYC), summing to 2.7 min.", "r²SCAN+rVV10 single point with band energies (32 atoms, 16 k-points, bands at 1 k-point): 16 s on 4 vCPUs (AMD EPYC).", "BoltzTraP2, band interpolation and Boltzmann transport (32 atoms, 10 bands, 296 irreducible k-points): 8 s on 4 vCPUs (AMD EPYC).", "Together these used 45 vCPU-minutes."]}}